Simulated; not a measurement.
{"property": "adsorption energy beyond DFT", "adsorbate": "SiCl4", "adsorbate_name": "silicon tetrachloride", "adsorbate_formula": "Cl4Si", "surface": "Mo(110), with half a layer of O in threefold hollows (2×1)", "series": ["Adsorption of the chlorosilanes on Mo(110), with half a layer of O in threefold hollows (2×1), changing the number of Cl", "Adsorption of the compounds SiX4 on Mo(110), with half a layer of O in threefold hollows (2×1), changing the ligands", "Adsorption of the compounds MCl4 on Mo(110), with half a layer of O in threefold hollows (2×1), changing the central atom M", "Adsorption of SiCl4 on metals with adsorbed O, changing the metal, with its usual cover of O", "Adsorption of SiCl4 on the metals, nitrides and oxides that meet in selective deposition, changing the surface"], "definition": "The energy of the slab with one adsorbate, less those of the relaxed clean slab and the free adsorbate, so that a negative one means binding. It has no zero-point, thermal or spin–orbit term.", "slab": "The slab was cut from the bulk crystal, with 4 atomic layers. The lowest 2 are held at the bulk's places. Its cell has 64 Mo and 8 O, and one adsorbate on one side, which is 0.89 per nm².", "structures": "A value beyond DFT is from single points on r²SCAN+rVV10's lattice and structures, and not at its own minimum. The structure with the adsorbate is the lowest found in which it stays whole, from poses that learned potentials proposed. No atom of it is within bonding distance of the surface, and it has no ordinary hydrogen bond.", "methods": {"RPA": "Exact exchange and the RPA's correlation on PBEsol's orbitals, with PAW, cutoffs of 570 eV for the orbitals and 200 eV for the response, and the DFT code's own corrections for that cutoff and for the mesh. It takes the whole slab, without spin, in a cell 26 Å high, with a shifted 2×2 mesh, and the free adsorbate in a box. The slab has Fermi–Dirac smearing of 0.1 eV.", "the functionals": "Plane-wave PAW DFT, with a dipole correction and Gaussian smearing of 0.2 eV, extrapolated to none. r²SCAN+rVV10 relaxed the slabs at a cutoff of 570 eV with a Γ-centred 3×3 mesh. rev-vdW-DF2 and vdW-DF2 each relaxed the lowest structure and its references again, with no search of its own (so a looser form may be lower in it) and with the slab scaled to its own lattice, at 510 eV (570 for vdW-DF2). The free adsorbate is in a box, at Γ with 0.01 eV of smearing. The DFT code's cutoffs are the middle of a smooth edge, and its single points have its search for lower electronic states. The slab's runs have no spin."}, "known_errors": {"beyond DFT": "This sort of face and adsorbate is unchecked against measurements. Against 16 measured energies of NH₃ and small organic molecules on Cu, Ag, Au and Pt, RPA erred by 0.12 eV (18%) on average, and missed our marks for changes between like cases; r²SCAN+rVV10 erred by 0.22 eV (31%) in the same cases. In tests of convergence alone, a finer mesh or a higher response cutoff moved the RPA by 0.01 eV (1%) on average.", "the functionals": "This sort of face wasn't checked against measurements. On others r²SCAN+rVV10 mostly bound small adsorbates too strongly, with mean errors of 23% for atoms, radicals and CO on bare metals, 31% for other molecules there and 41% on bare conducting compounds. Against the RPA on its own structures, on Cu, Ru, Mo and TiN, r²SCAN+rVV10 bound molecules more strongly by 0.42 eV on average (44%, in 38 cases), and atoms and radicals by 0.45 eV (12%, in 17). rev-vdW-DF2 did so by 21% and 13%. In 70 random cases, two searches that were at least as thorough as this one differed by over 0.05 eV in five (by up to 1.2 eV, or about 50%), and in a sixth only one of them found a minimum with the molecule whole. So a lower structure is missed in a few per cent or more. In 25 cases, 1.3 to 2 times the area moved the energy by 0.02 eV on average (1%), and 0.19 at most. On ten metallic faces two more held layers moved CO's and O's energies by 0.06 eV on average (2%), and by 0.13 at most."}, "notes": ["The pattern of O is borrowed from W(110).", "In r²SCAN+rVV10 the search also met a lower product of a reaction, so the whole adsorbate is at best metastable."], "adsorption_energy_eV": {"RPA": -0.41, "r²SCAN+rVV10": -0.55, "rev-vdW-DF2": -0.44, "vdW-DF2": -0.43}, "agreement": "All the methods agree on the sign.", "structure": {"about": "In Å, from the slab's nearest atom, with z along the outward normal.", "cell_ang": [[10.891, 0.0, 0.0], [-3.63, 10.268, 0.0], [0.0, 0.0, 29.0]], "adsorbate": ["Si 2.31 3.21 3.11", "Cl 1.65 2.96 5.00", "Cl 4.21 3.87 3.12", "Cl 2.19 1.43 2.14", "Cl 1.10 4.55 2.17"], "nearest_atoms_of_the_slab": ["O 0.00 0.00 0.00", "O 4.55 2.58 0.00", "O 3.64 5.14 0.00", "Mo 3.12 1.73 -1.16", "Mo 2.22 4.31 -1.18", "O -0.91 2.57 0.00", "Mo -0.38 4.20 -1.11", "Mo 0.52 1.63 -1.12", "O -1.81 5.14 0.01", "Mo 1.31 6.88 -1.18"]}, "run_times": ["the RPA on PBEsol's orbitals, in the DFT code, 2 runs (72 to 77 atoms): 264 to 282 s each on one H200.", "the RPA on PBEsol's orbitals, for the free adsorbate, in the DFT code (5 atoms): 21 s on one H100."]}